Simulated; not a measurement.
{"formula": "Cs2PbI3Cl", "space_group": "Immm", "property": "Bader charges", "method": {"name": "r²SCAN+rVV10, with Bader's analysis of the density", "program": "our DFT code", "known_error": "In our tests on over 100 crystals, our DFT code's and VASP's mean charges of an element differed by 0.01 e in the median, and by about 0.3 e at most, in perchlorates, where our DFT code's match a calculation with all the electrons."}, "notes": ["Sites are numbered by element in the order of the structure's list, and are given only where an element's atoms differ by 0.05 e or more.", "A Bader charge is not an oxidation state: in a salt it's usually smaller, and in an alloy it also counts how the atoms share the space.", "Our own script averages the atoms' charges, and gives any maximum of the density on a bond between two like atoms of a non-metal or metalloid to those atoms.", "The values leave out spin–orbit coupling.", "The remaining notes are on the crystal's structure and ground state.", "Without spin–orbit coupling, the gap in r²SCAN+rVV10 of a halide of Tl or Pb is typically about 10% too narrow.", "With spin–orbit coupling a gap in r²SCAN+rVV10 is usually too narrow, so it needn't be nearer the real one than the gap without."], "structure": {"cell": {"a": 5.626, "b": 6.191, "c": 19.344}, "sites": [["Cs", "4i", 0, 0, 0.3616], ["Pb", "2a", 0, 0, 0], ["I", "2d", 0.5, 0, 0.5], ["I", "4i", 0, 0, 0.1662], ["Cl", "2b", 0, 0.5, 0.5]], "relaxed_in": "r²SCAN+rVV10", "starting_structure": "a calculated one from the Alexandria database"}, "values": {"mean_charges_e": {"Cs": 0.85, "Pb": 1.1, "I": -0.69, "Cl": -0.74}, "charges_of_unlike_sites_e": {"I1": -0.62, "I2": -0.72}, "mean_basin_volumes_Å3": {"Cs": 43.2, "Pb": 24.4, "I": 57.9, "Cl": 36.4}}, "ground_state": {"method": "r²SCAN+rVV10", "program": "our DFT code", "energy_above_hull_meV_per_atom": 40, "magnetic_order": "none"}, "notes_on_the_results": {"notes": ["The basins leave out 5% of the cell, where the density is under 0.001 electrons per bohr³."]}, "run_times": {"this_property": ["Our DFT code, r²SCAN+rVV10 single point with Bader charges (7 atoms, 144 k-points): 38 s on 4 vCPUs (Intel Xeon)."]}}